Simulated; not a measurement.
{"formula": "BaSi2O5", "space_group": "Pnma", "property": "point defect", "of": {"defect": "Fe on Si's site"}, "method": {"name": "HSE06 supercell at one k-point, with the atoms held where r²SCAN left them after a search in PBEsol, and corrected for its size", "program": "VASP 6.6.1, with our DFT code for the band gap and the permittivities, and pydefect 0.10.1 for the correction", "known_error": "Twelve levels of V to Ni in five semiconductors, none an oxide or halide, lay 0.2 eV too near the valence band on average and up to 0.75."}, "notes": ["Charges from +2 to −4 were calculated, in a supercell of 128 atoms whose images lie 12.0 Å apart. There, at one mean-value k-point, away from Γ, VASP relaxed 35 defect structures with PBEsol, and then, with r²SCAN, the best at each charge that the defect held. A relaxation stops, often at its first step in the second functional, once it is predicted to gain under 4 meV more in the first or 8 meV in the second, and that gain is counted. One that runs out of steps may have up to 50 meV left. The size correction (after Kumagai and Oba) uses a static permittivity of 6.4 to 8.4 by axis.", "The remaining notes are on the crystal's structure and ground state.", "The gap in r²SCAN is typically 20 to 30% too narrow, by our tests."], "caution": "Some of these results are doubtful; see the notes after them.", "structure": {"cell": {"a": 13.56, "b": 7.699, "c": 4.632}, "sites": [["Ba", "4c", 0.0437, 0.25, 0.2155], ["Si", "8d", 0.1834, 0.5481, 0.6378], ["O", "4c", 0.3383, 0.25, 0.0446], ["O", "8d", 0.0865, 0.0374, 0.7618], ["O", "8d", 0.219, 0.0541, 0.3458]], "relaxed_in": "r²SCAN", "starting_structure": "a measured one from the Crystallography Open Database"}, "values": {"stable_charges": null, "transition_levels": null}, "ground_state": {"method": "r²SCAN", "program": "our DFT code", "energy_above_hull_meV_per_atom": 0, "magnetic_order": "none"}, "notes_on_the_results": {"notes": ["VASP then ran HSE06 on five of the defect's structures and on the perfect cell, with the atoms held. Those are the states that were stable in r²SCAN or might become so, and the hybrid hasn't tested any other charge. The valence-band top is the perfect cell's highest level, moved by r²SCAN's step from its k-point to the true top, and the gap of 6.6 eV is HSE06's by our DFT code.", "Its levels in HSE06 aren't settled, since not every run finished soundly.", "Counting from the valence-band top, the study from r²SCAN's energies, in the same gap, has (+2/+1) at 0.41 eV; (+1/0) at 1.15 eV; (0/−1) at 2.36 eV; (−1/−2) at 5.69 eV. Not all of that study's levels are settled.", "These further numbers aren't settled. By HSE06's own states, at +1, 0, −1 and −2, (+1/0) lies 0.41 eV above the valence-band top, (0/−1) lies 1.76 eV above the valence-band top and (−1/−2) lies 1.21 eV below the conduction-band bottom."]}, "run_times": {"this_property": ["Our DFT code, r²SCAN single point (32 atoms, 24 k-points): 16 s on 4 vCPUs (AMD EPYC).", "Our DFT code, HSE06 single point with band energies (32 atoms, 18 k-points, bands at 1 k-point): 2.4 min on 16 vCPUs (AMD EPYC).", "Our DFT code, r²SCAN single point with band energies (32 atoms, 48 k-points, bands at 4 k-points): 11 s on 16 vCPUs (AMD EPYC).", "Our DFT code, r²SCAN DFPT Γ-point phonons, permittivity and Born charges with their ground state (32 atoms, 24 k-points, further k-points of its own for the field's response): 73 s on 16 vCPUs (AMD EPYC).", "pydefect, finite-size charge corrections, 39 runs: 2 to 5 s each on 4 vCPUs, summing to 1.8 min.", "Its runs, timed or not, include those on the perfect crystal, and the semilocal search for the defect's structures."]}}